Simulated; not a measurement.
{"formula": "K2LiSbBr6", "space_group": "R-3", "property": "Mössbauer parameters", "of": {"nucleus": "121Sb"}, "method": {"name": "r²SCAN+rVV10", "program": "dft", "known_error": "In our tests its isomer shifts missed 16 measured ones by 0.5 mm/s on average, and its quadrupole couplings missed 83 measured ones of various elements, three of them Sb's, by 10% in the median."}, "notes": ["The parameters are for atoms at rest. Velocities are for the γ ray of 37.13 keV. The coupling is eQVzz, for the ground level's tabulated quadrupole moment Q of −543 mb (Stone, IAEA, INDC(NDS)-0833, 2021).", "The isomer shift is against InSb, from the density at the nucleus by a straight line that is fitted to the measured shifts of 16 sites. In our tests that line put InSb itself at +0.47 mm/s, and not at zero. How well it ranks similar crystals hasn't been tested.", "Spin–orbit coupling is left out, which can move the gradients at and beside Sb. In our tests it moved some heavy elements' by next to nothing, and Bi's in Bi₂Se₃ by over half.", "The remaining notes are on the crystal's structure and ground state.", "The gap of a halide in r²SCAN+rVV10 is typically 25 to 35% too narrow, by our tests.", "With spin–orbit coupling a gap in r²SCAN+rVV10 is usually too narrow, so it needn't be nearer the real one than the gap without."], "structure": {"cell": {"a": 7.693, "c": 18.144}, "sites": [["K", "6c", 0, 0, 0.2382], ["Li", "3a", 0, 0, 0], ["Sb", "3b", 0, 0, 0.5], ["Br", "18f", 0.0042, 0.423, 0.7481]], "relaxed_in": "r²SCAN+rVV10", "starting_structure": "a calculated one from the Alexandria database"}, "values": {"sites": {"Sb": {"isomer_shift_mm_per_s": -9.88, "quadrupole_coupling_mm_per_s": -0.24, "Vzz_1e21_V_per_m2": 0.56, "asymmetry": 0, "Vzz_axis": "along c"}}}, "ground_state": {"method": "r²SCAN+rVV10", "program": "dft", "energy_above_hull_meV_per_atom": 30, "magnetic_order": "none"}, "notes_on_the_results": {"notes": ["By Löwdin's projections, Sb's valence shell holds 1.97 s and 2.10 p electrons, of which the p orbital along the axis of Vzz holds 0.70 electrons, and the two across it 0.70 each on average. These counts move charge from anions to cations, so they compare only between sites with like neighbours, and to about 0.03 electron. In our tests an imbalance of under 0.2 electron followed the gradient poorly. In a few test crystals an s electron was worth about −19 mm/s of shift, and a p electron +1.", "The remaining notes are on the crystal's structure and ground state.", "The crystal's relaxation began in space group R3 with 10 atoms in the primitive cell, and ended within 0.03 Å of the higher symmetry of space group R-3."]}, "run_times": {"this_property": ["r²SCAN+rVV10 single point with electric field gradients (10 atoms, 5×5×5 k-mesh): 29 s on 4 vCPUs (Intel Xeon).", "r²SCAN+rVV10 single point (10 atoms, 5×5×5 k-mesh): 19 s on 4 vCPUs (AMD EPYC).", "Together these used 3.2 vCPU-minutes."]}}